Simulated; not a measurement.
{"film": "amorphous In–Ga–Zn oxide (In:Ga:Zn = 3:2:1)", "defect": "one H in an oxygen vacancy", "method": "Plane-wave PAW DFT in VASP 6.6.1, with the potentials In_d, Ga_d_GW, Zn, O and H, at 450 eV, in a periodic amorphous cell of about 72 metal atoms, made self-consistent at the one k-point (¼, ¼, ¼). Each run begins with a rough one in PBEsol, which in a charged cell gives a BRMIX warning, as it starts from neutral atoms. Every run is a single point at a structure that r²SCAN relaxed in our DFT code, in a cell that a learned potential had quenched. A defect's structure is a minimum from a search about one site. It needn't be the lowest there, nor its charge the stable one. The cell has one defect for about 100 O, and a uniform background cancels any charge. Its O are matched to the perfect film's by the least movement, which also names any vacant site, and a distance from the defect is from the nearest of that site and its H. r²SCAN and LAK are meta-GGAs, and HSE06 is a screened hybrid. A quadrupole coupling, as NMR sees it, is C_Q = eQV_zz/h, where V_zz is the largest principal value in size of the electric field gradient at the nucleus, with the atoms at rest and no spin. η is that tensor's asymmetry, from 0 to 1, and near 1 the sign of C_Q means little. Q is 2.85783 for ²H, −25.58 for ¹⁷O, 772 for ¹¹⁵In, 107 for ⁷¹Ga and 122 for ⁶⁷Zn, in mb (Pyykkö, Mol. Phys. 116, 1328, 2018), the last good to 8%. The cores are frozen, so their polarisation is left out. The atoms described are any H, any hydroxyl's O, the nearest metal to any H on metal and, where electrons are trapped, the nearby metal or pair of metals whose spheres gain most s electrons in r²SCAN. Beside an H, those must also match the metals that hold the electrons in our DFT code. If that leaves no O or no metal, the most changed one is added, which is that within 4 Å whose 1s level the defect moves most, up or down. In, Ga and Zn count as bonded to O within 2.65, 2.35 and 2.5 Å, and to H within 2.45, 2.2 and 2.25, and H to O within 1.3.", "film's_making": "The film is modelled by 8 cubic, periodic and stoichiometric cells of 174 atoms, with no surface and no hydrogen of their own. A learned potential cooled each from a melt, at 10 K/ps from 1,900 to 700 K, at no pressure. r²SCAN relaxed the cells to zero pressure, though a cube keeps a shear stress of about 1 GPa, and aged them: it put a vacancy (neutral, and +2) or a proton at each O, or a hydride beside each metal atom, relaxed, undid that and relaxed again, and kept any form that was over 0.04 eV lower with no O–O or metal–metal bond. A wider search can still find lower ones. A sputtered or ALD film isn't made so, and its structure may differ.", "known_errors": "Against PySCF's r²SCAN with all electrons in 11 small molecules, the gradients at In, Ga and Zn were on average 10 to 12% too small with the usual potentials, and 2 to 4% with semicore ones, which free the next s and p shells. With either they were about 4% too small at O, and 3% too large at H. In four cells of amorphous InGaZnO₄, semicore potentials raised In's by 10%, Ga's by 9% and Zn's by 4%. No value here is corrected for that. In five defects' cells with the usual potentials, a cutoff of 600 eV or four k-points moved an element's in r²SCAN by under 1% on average. No larger cell was tried, and no second code has repeated a film.", "lab_check": "Against seven measured couplings of Zn, Ga and O in crystalline oxides and hydroxides, r²SCAN's median miss was 20%, which misses our bar of 15%, LAK's 20% and HSE06's 18%. r²SCAN's were 20 to 26% too small at three Ga, 43% at the one Zn, and up to 17% too large at three O. With semicore potentials, which we tried afterwards, its median miss was 18%. We found none at In or H, or in a film.", "series": "Quadrupole couplings: single H atoms in oxygen vacancies in amorphous In–Ga–Zn oxide (In:Ga:Zn = 3:2:1)", "cell": {"name": "cell 2, site 113", "atoms_with_no_defect": "In36 Ga24 Zn12 O102", "side_Å": 13.08, "film's_density_g/cm³": 6.15}, "charge": "+1", "hydrogen_is": "H on metal", "metals_about_the_vacant_site_in_the_perfect_film": "In2Ga2", "atoms_within_4_Å_of_the_defect_or_described_below,_by_their_numbers_in_this_cell,_xyz_in_Å": "the vacant site: 0.33 0.31 0.06; H 173: 0.00 0.00 0.00; In 19: -1.57 0.58 -0.66; In 2: 1.32 -0.78 1.80; Ga 48: 0.44 2.32 1.11; Ga 47: 2.40 0.66 -1.04; O 114: 0.13 0.92 2.37; O 90: 2.11 1.89 0.43; In 14: 0.01 -2.08 -1.50; O 146: 0.55 -2.46 0.53; O 107: 1.49 -0.67 -2.08; O 165: 2.84 -0.64 0.34; O 134: -0.76 2.79 -0.19; O 110: -1.85 -1.20 -1.98; O 98: -2.67 0.63 1.22; O 136: -0.82 1.15 -2.66; O 147: 1.70 1.96 -2.27; Ga 53: -1.06 -2.78 1.57; O 125: -2.45 -2.23 0.59; O 104: -0.56 -1.61 2.92; Ga 59: 0.92 0.53 -3.41; In 4: -1.79 0.27 3.10; In 27: -0.34 3.13 -2.44; Ga 56: 3.49 1.85 1.64; O 106: -3.44 1.19 -1.28; O 123: 2.76 0.92 3.06", "nuclei": [{"nucleus": "²H of atom 173", "is": "an H on metal", "neighbours_(and_how_many_O_each_metal_has)": "In at 1.80 Å (5 O), In at 2.36 Å (6 O); nearest O at 2.55 and 2.57 Å", "C_Q_MHz": {"r²SCAN": 0.05, "LAK": 0.052, "HSE06": 0.052}, "η": {"r²SCAN": 0.15, "LAK": 0.15, "HSE06": 0.15}}, {"nucleus": "¹⁷O of atom 90", "is": "the most changed O within 4 Å", "neighbours_(and_how_many_O_each_metal_has)": "Ga at 1.83 Å (4 O), Ga at 1.85 Å (4 O), Ga at 1.95 Å (5 O)", "from_the_defect_Å": 2.42, "in_the_perfect_film": "Ga at 1.80 Å (4 O), Ga at 1.88 Å (5 O), Ga at 1.96 Å (6 O)", "moved_from_there_Å": 0.21, "in_the_perfect_film_in_r²SCAN": {"C_Q_MHz": 4.52, "η": 0.58}, "C_Q_MHz": {"r²SCAN": 5.61, "LAK": 5.34, "HSE06": 5.75}, "η": {"r²SCAN": 0.41, "LAK": 0.42, "HSE06": 0.4}}, {"nucleus": "¹¹⁵In of atom 19", "is": "the nearest metal to an H on metal", "neighbours": "O at 2.06, 2.17, 2.22, 2.24 and 2.40 Å; H at 1.80 Å; nearest metal Ga at 3.20 Å", "from_the_defect_Å": 1.8, "in_the_perfect_film": "O at 2.06, 2.09, 2.16, 2.20, 2.21 and 2.41 Å; nearest metal Ga at 3.05 Å", "moved_from_there_Å": 0.03, "in_the_perfect_film_in_r²SCAN": {"C_Q_MHz": 268, "η": 0.78}, "C_Q_MHz": {"r²SCAN": -340, "LAK": -340, "HSE06": -352}, "η": {"r²SCAN": 0.88, "LAK": 0.87, "HSE06": 0.88}}], "other_atoms_within_4_Å": {"columns": "the atom (and its neighbours), its distance from the defect in Å, C_Q in MHz in the perfect film in r²SCAN, the same here in r²SCAN, LAK and HSE06, and η here in r²SCAN", "rows": ["In 2 (6 O and 1 H, was 6 O) 2.27 211 163 162 173 0.30", "Ga 48 (4 O, was 5 O) 2.28 -7.3 -16.9 -17.0 -17.7 0.83", "Ga 47 (5 O, was 6 O) 2.37 -6.8 -9.4 -9.4 -9.6 0.29", "O 114 (In2GaZn) 2.40 1.85 2.82 2.75 2.90 0.27", "In 14 (5 O) 2.56 82 70 70 74 0.45", "O 146 (In3Ga) 2.57 2.27 1.69 1.62 1.75 0.92", "O 107 (InGa2) 2.62 3.49 3.85 3.62 4.02 0.47", "O 165 (InGa2) 2.70 -4.62 4.75 -4.52 4.94 0.99", "O 134 (In2GaZn) 2.73 -3.70 -4.24 -4.13 -4.34 0.63", "O 110 (In3Ga) 2.97 1.93 1.97 1.84 2.10 0.76", "O 98 (In3Zn) 3.00 -2.48 -2.62 -2.41 -2.82 0.49", "O 136 (In3Ga) 3.01 2.01 1.84 1.71 1.98 0.20", "O 147 (InGa2Zn) 3.17 3.16 3.45 3.29 3.55 0.31", "Ga 53 (4 O) 3.36 23.5 24.3 24.5 25.6 0.27", "O 125 (Ga2Zn) 3.37 4.02 4.10 3.81 4.25 0.94", "O 104 (In3Ga) 3.38 -2.69 -2.80 -2.72 -2.80 0.95", "Ga 59 (5 O) 3.53 17.7 19.8 20.0 20.4 0.71", "In 4 (6 O) 3.59 283 251 250 263 0.53", "In 27 (6 O) 3.83 326 -335 -334 352 1.00", "Ga 56 (4 O) 3.86 18.8 -15.0 -14.9 -15.4 0.96", "O 106 (In4) 3.86 2.51 2.45 2.22 2.66 0.68", "O 123 (In2GaZn, was InGaZn) 3.91 3.74 2.79 2.58 2.94 0.82"]}, "run_times": ["r²SCAN ground state, with core levels and field gradients, in VASP, 2 runs (174 atoms): 671 to 754 s each on 16 vCPUs (AMD EPYC, Intel Xeon).", "LAK ground state, with core levels and field gradients, in VASP (174 atoms): 757 s on 16 vCPUs (Intel Xeon).", "HSE06 ground state, with core levels and field gradients, in VASP (174 atoms): 2,778 s on 16 vCPUs (AMD EPYC)."]}